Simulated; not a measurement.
{"step": "N2H4* → 2 NH2*", "covered_by": "(Cp)*, 3 in the cell, or 1.7 a nm²", "abbreviations": {"Cp": "cyclopentadienyl, C5H5"}, "face": "Rh(211)", "about": "Part of a network of reactions for the thermal atomic layer deposition of Rh on itself. The slab was cut from the crystal at rev-vdW-DF2's lattice (a = 3.811 Å), and is 8.4 Å thick, with its lowest 50% of atoms held. It has (111) terraces three atoms wide, between (100) steps. In rev-vdW-DF2's tests of this slab with Cl, CO and an adatom, a finer k-mesh than the energies' moved an energy of adsorption by up to 0.02 eV (1.3%), a wider cell (where the site was the same) by 0.006 eV (0.4%), and more held layers by 0.03 eV (1.7%), where the percentages are of those energies' mean size. The clean slab has no moment in rev-vdW-DF2, but r²SCAN+rVV10 has a magnetic state that is 2 meV an atom lower, which isn't used.", "method": "Plane-wave PAW DFT in our DFT code. rev-vdW-DF2 made the structures and vibrations, from starts that learned potentials proposed, and r²SCAN+rVV10, optB88-vdW and RPBE are single points on those structures. optB88-vdW is close kin to rev-vdW-DF2, so their agreement shows little. RPBE has no dispersion, so it binds large fragments too weakly, to the slab and to each other. A star marks what is adsorbed. Energies are electronic, with no zero-point energy unless they say so. PET-MAD ran with D3 dispersion. The slab is Rh120, with its lowest 60 atoms held, in a cell of 1.78 nm² by 25 Å, with a dipole correction. Its k-mesh is 2×2 shifted for structures and 2×2 shifted for energies, which are extrapolated from a Gaussian smearing of 0.2 eV. Each energy had a search for lower electronic states. rev-vdW-DF2's also tested for a magnet, and the other methods have spin only where it found one. In a bond or a structure the slab's atoms are marked (s) and the layer's (l), and z is from the slab's highest atom under the layer alone. Atoms count as bonded within 1.22 times the sum of their covalent radii plus 0.1 Å, and hollows of different stacking aren't told apart. Wavenumbers are with the slab held still, so by the reduced mass the stretch of a bond to one of its atoms is too low, by up to about half where that atom is much the lighter. The layer is held still too, so the stretch of a heavy atom's bond to one of its light atoms can be several times too low. The layer's copies are spectators, and whatever the equation names is added to them. Every structure has that same count, which stay whole on the slab but are arranged anew, and its energy is taken against the layer alone, as its own search arranged it, which needn't be the lowest way. What is added can squeeze the spectators into the rest of a small cell, which can cost more than on a wide face at this coverage. Only a metal atom that is added, bare or in a complex, may bond to spectators, and not if one of its ligands is their like. Any other bond to one counts as another species, and so as another step. Whether such a layer would form, or last at a process's temperature, isn't tested here. Each reactant and product is at its lowest found, in a cell of its own with the whole layer.", "the_layer_alone_in_rev-vdW-DF2": {"copies_by_their_bonds": {"C to 1 Rh (×5)": 3}}, "search": "The learned potential PET-MAD began 18 scans and 40 guesses with the bonds half made, tried tops in 112 further arrangements of the spectators, and refined the lowest. DFT tried 3 of its lowest paths, and a lower one may exist. Moves between sites, of the spectators too, are taken to be faster than the step.", "known_errors": ["Against 15 barriers of small molecules on Ru, Rh, Ir and NiAl, derived from measurements (three are those of functionals that match molecular beams, one of them RPBE), the mean absolute error was 0.41 eV (46% of the mean size) in rev-vdW-DF2, 0.50 (55%) in r²SCAN+rVV10, 0.35 (39%) in optB88-vdW and 0.16 (18%) in RPBE. On average rev-vdW-DF2 put the 7 from the gas 0.56 eV (77%) too low, the 5 splittings on the surface 0.29 eV (31%) too low and the 3 recombinations 0.28 eV (22%) too high. In rev-vdW-DF2, 29 differences between them of over 0.2 eV (0.87 on average) were 58% off, and 86% had the right sign. So rev-vdW-DF2 missed our pass mark (0.2 eV and 25%, with differences under 50% off and 85% right in sign). RPBE met it. Trends between faces are barely tested. No measured case had a halogen, a precursor or a large ligand, or was on Mo or a silicide.", "That check is of clean faces. Among spectators only two values were checked, water's binding among O on Ru and CO's barrier to burning among O on Rh (with 0.44 of a layer, against the measured 0.5), and the mean absolute error was 0.18 eV (20% of the mean size) in rev-vdW-DF2, 0.33 (37%) in r²SCAN+rVV10, 0.18 (21%) in optB88-vdW and 0.27 (30%) in RPBE. These are too few for a pass.", "A lower arrangement may exist. A fragment that is no step's reactant has seldom had such a start.", "Of 161 random states and tops on covered faces, a search twice as long from another seed found one lower by over 0.1 eV for 29 (18%), by 1.12 eV at most, and only a higher one for 25. It found one for 1 of the 2 that had none.", "In 14 random cases with no spin in the narrower cells, VASP's r²SCAN+rVV10 gave the saddles' heights over their two ends within 0.008 eV of this program's on average (1.0% of their mean size), and 0.04 eV at worst."], "outcome": "The top is a saddle that was converged on DFT's forces, with a negative curvature along its mode. DFT relaxations from its two sides gave the structures before and after it. Those could stop at 0.05 eV/Å, so either may be a shelf and no true minimum.", "top_above_the_reactants_eV": {"covered": {"rev-vdW-DF2": 0.33, "r²SCAN+rVV10": 0.42, "optB88-vdW": 0.3, "RPBE": 0.26, "range": "0.16 eV, 49% of their mean size (0.12 eV without RPBE)"}, "clean": {"rev-vdW-DF2": 0.36, "r²SCAN+rVV10": 0.46, "optB88-vdW": 0.32, "RPBE": 0.26}}, "top_above_the_free_molecule_eV": {"covered": {"rev-vdW-DF2": -1.13, "r²SCAN+rVV10": -1.23, "optB88-vdW": -1.15, "RPBE": -0.33, "range": "0.90 eV, 94% of their mean size (0.10 eV without RPBE)", "signs": "agree"}, "clean": {"rev-vdW-DF2": -1.43, "r²SCAN+rVV10": -1.52, "optB88-vdW": -1.44, "RPBE": -0.67}}, "top_above_the_products_eV": {"covered": {"rev-vdW-DF2": 2.58, "r²SCAN+rVV10": 2.81, "optB88-vdW": 2.57, "RPBE": 2.54, "range": "0.27 eV, 10% of their mean size (0.24 eV without RPBE)"}, "clean": {"rev-vdW-DF2": 2.46, "r²SCAN+rVV10": 2.69, "optB88-vdW": 2.44, "RPBE": 2.39}}, "reaction_energy_eV": {"covered": {"rev-vdW-DF2": -2.24, "r²SCAN+rVV10": -2.38, "optB88-vdW": -2.27, "RPBE": -2.27, "range": "0.14 eV, 6% of their mean size (0.14 eV without RPBE)", "signs": "agree"}, "clean": {"rev-vdW-DF2": -2.1, "r²SCAN+rVV10": -2.23, "optB88-vdW": -2.12, "RPBE": -2.12}}, "rise_of_the_top_from_the_clean_face_eV": {"rev-vdW-DF2": 0.3, "r²SCAN+rVV10": 0.29, "optB88-vdW": 0.29, "RPBE": 0.34, "range": "0.05 eV, 16% of their mean size (0.01 eV without RPBE)", "signs": "agree"}, "rates": {"about": "By transition-state theory, at kT/h over the highest in free energy of the top and the two sides, with no tunnelling, diffusion or count of equivalent paths. Where two fragments meet, a constant is per site, and is to be multiplied by both coverages. The adsorbate's atoms vibrate harmonically on a rigid slab, with imaginary modes and those under 50 cm⁻¹ raised to that, which understates the entropy of what is loosely bound. They leave out the layer's own vibrations and the entropy of its arrangements.", "°C": [200, 300, 400], "forward": {"rev-vdW-DF2_zero_point_change_to_the_top_eV": -0.11, "rev-vdW-DF2_prefactor_over_the_top_at_300_°C_per_s": "1.2e+13", "log10_rate_constant_per_s": {"rev-vdW-DF2": [10.6, 11.1, 11.4], "r²SCAN+rVV10": [9.6, 10.3, 10.8], "optB88-vdW": [11.0, 11.4, 11.7], "RPBE": [11.3, 11.7, 12.0], "range": [1.7, 1.4, 1.2], "range_without_RPBE": [1.4, 1.1, 0.9]}}, "backward": {"rev-vdW-DF2_zero_point_change_to_the_top_eV": -0.01, "rev-vdW-DF2_prefactor_over_the_top_at_300_°C_per_s": "1.2e+13", "log10_rate_constant_per_s": {"rev-vdW-DF2": [-14.3, -9.5, -6.1], "r²SCAN+rVV10": [-16.7, -11.5, -7.8], "optB88-vdW": [-14.1, -9.3, -6.0], "RPBE": [-13.8, -9.1, -5.8], "range": [2.9, 2.4, 2.0], "range_without_RPBE": [2.6, 2.2, 1.8]}}, "from_the_gas": {"about": "Of an ideal gas that is trapped at every collision, and then either leaves or takes this step, on 15 sites a nm². It assumes a free way to where the path begins, which may be a ready hole in the layer, so the real chance may be orders of magnitude lower.", "collisions_per_site_and_s_at_10_Pa": [14000.0, 13000.0, 12000.0], "log10_chance_per_collision_if_the_way_in_is_free": {"rev-vdW-DF2": [0.0, 0.0, 0.0], "r²SCAN+rVV10": [0.0, 0.0, 0.0], "optB88-vdW": [0.0, 0.0, 0.0], "RPBE": [-0.3, -0.6, -0.9], "range": [0.3, 0.6, 0.9], "range_without_RPBE": [0.0, 0.0, 0.0]}}}, "in_rev-vdW-DF2": {"apart": {"N2H4*": "N to 1 Rh (×2)", "NH2*": "N to 2 Rh"}, "along_the_path": {"before": {"eV_against_the_top_on_the_structures_mesh": -0.29, "parting_N1–N4_Å": 1.46, "bonded": "N to 1 Rh (×2)"}, "top": {"eV_against_the_top_on_the_structures_mesh": 0.0, "parting_N1–N4_Å": 1.84, "bonded": "N to 1 Rh (×2)"}, "after": {"eV_against_the_top_on_the_structures_mesh": -2.27, "parting_N1–N4_Å": 3.04, "bonded": "N to 2 Rh (×2)"}}, "at_the_top": {"bonds_to_the_slab_Å": {"N1–Rh(s)": [2.02], "N4–Rh(s)": [2.01]}, "own_bonds_Å": {"N1–H2": 1.03, "N1–H3": 1.03, "N4–H5": 1.03, "N4–H6": 1.03}, "bader_charge_e": -0.03, "bader_charges_e": {"N1": -0.75, "H2": 0.36, "H3": 0.36, "N4": -0.75, "H5": 0.37, "H6": 0.37}, "work_function_eV": {"the_layer_alone": 4.18, "with_it": 3.62}, "wavenumbers_cm-1": "382i 57 84 200 404 425 522 541 800 865 887 915 1438 1470 3303 3312 3407 3420", "to_the_nearest_spectators_Å": ["H2–H(l) 2.46", "H3–H(l) 2.60", "H6–H(l) 4.46"], "structure_Å": "N1 0.00 0.00 1.99; H2 -0.81 -0.33 2.53; H3 0.85 -0.10 2.56; N4 -0.27 1.82 1.95; H5 -1.08 1.97 2.56; H6 0.57 2.18 2.41; Rh(s) 0.06 -0.47 0.02; Rh(s) -0.47 2.17 -0.01; H(l) -1.19 -2.72 2.06; H(l) 3.26 0.04 1.61; H(l) 4.07 4.93 2.08"}}, "notes": ["Some of the clean face's values are from a cell of another width."], "doubts": ["The barrier to getting through the layer from the gas has no estimate here, and may be what limits this step."], "run_times": ["a search for a fragment's layers with the learned potential PET-MAD (220 atoms): 8,551 s on 16 vCPUs (AMD EPYC).", "anneals by molecular dynamics, and relaxations with a learned potential, and not DFT (150 atoms): 144 s on one shared H100.", "relaxations with a learned potential, and not DFT (150 atoms): 2 s on one shared H100.", "rev-vdW-DF2 relaxation of a slab in our DFT code, 5 runs (150 atoms): 240 to 1,028 s each on 16 vCPUs (AMD EPYC).", "rev-vdW-DF2 single point on a slab in our DFT code, with a search for lower electronic states, 4 runs (150 to 156 atoms): 117 to 541 s each on 16 vCPUs (AMD EPYC, Intel Xeon).", "a search for a fragment's poses with the learned potential PET-MAD (126 atoms): 381 s on 16 vCPUs (AMD EPYC).", "a search for a step's saddles with the learned potential PET-MAD, 2 runs (126 to 156 atoms): 2,212 to 5,411 s each on 16 vCPUs (AMD EPYC, Intel Xeon).", "a search for a fragment's poses among spectators with the learned potential PET-MAD (156 atoms): 1,072 s on 16 vCPUs (Intel Xeon).", "rev-vdW-DF2 search for a saddle and its ends in our DFT code, with the learned potential PET-MAD choosing the steps (156 atoms): 5,560 s on 16 vCPUs (Intel Xeon).", "r²SCAN+rVV10 single point on a slab in our DFT code, with a search for lower electronic states, 2 runs (150 to 156 atoms): 292 to 335 s each on 16 vCPUs (AMD EPYC).", "optB88-vdW single point on a slab in our DFT code, with a search for lower electronic states, 2 runs (150 to 156 atoms): 198 to 292 s each on 16 vCPUs (Intel Xeon).", "RPBE single point on a slab in our DFT code, with a search for lower electronic states, 2 runs (150 to 156 atoms): 78 to 104 s each on 16 vCPUs (AMD EPYC).", "rev-vdW-DF2 force constants of an adsorbate by finite differences in our DFT code (156 atoms): 2,109 s on 16 vCPUs (AMD EPYC)."]}